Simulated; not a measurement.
{"formula": "TiV5Mo2", "space_group": "I4/mmm", "property": "relaxed structure and formation energy", "method": {"name": "r²SCAN", "program": "dft", "known_error": "On magnetic metals in our tests, it missed measured formation enthalpies by 0.08 eV per atom and volumes by 2% on average. Its competing phases and elements may have used any of our builds. Put on one zero, their energies agreed within 0.13 meV per atom in nine of ten, but about one magnetic run in fifty ended in another state."}, "notes": ["A learned potential took the relaxation's first steps, and DFT finished it. No distortion of lower symmetry was looked for, except any that an order of spins or orbitals brings, so the crystal may be unstable against one.", "The hull is built from a list of measured and predicted phases of these elements, in the same method. Most of those were relaxed by a learned potential and then loosely by DFT, which in a few left the potential's cell as it was.", "In our tests the cohesive energies of 22 transition metals missed by 0.4 eV per atom on average, and a compound carries its elements' errors in proportion.", "The states at the Fermi level are averaged over about 0.1 eV.", "A label such as V1 counts that element's sites, in the structure's order.", "The formation energy is relative to ω-Ti (lower in r²SCAN than its usual form), bcc V and bcc Mo.", "Our list of phases has no other structure of this formula, so none was compared.", "r²SCAN can give a metal moments that are too large, or that the real one lacks, and can choose the wrong order."], "structure": {"cell": {"a": 6.106, "c": 6.126}, "sites": [["Ti", "2a", 0, 0, 0], ["V", "2b", 0, 0, 0.5], ["V", "8f", 0.25, 0.25, 0.25], ["Mo", "4c", 0, 0.5, 0]], "relaxed_in": "r²SCAN", "before_relaxation": {"source": "a calculated one from the Alexandria database", "space_group": "I4/mmm", "cell": {"a": 6.122, "c": 6.176}, "sites": [["Ti", "2a", 0, 0, 0], ["V", "2b", 0, 0, 0.5], ["V", "8f", 0.25, 0.25, 0.25], ["Mo", "4c", 0, 0.5, 0]]}}, "values": {"formation_energy_eV_per_atom": -0.037, "energy_above_hull_meV_per_atom": 45, "cohesive_energy_eV_per_atom": 4.95, "band_gap_eV": 0.0, "states_at_fermi_level_per_eV_per_atom": 1.13, "unenhanced_sommerfeld_coefficient_mJ_per_K2_per_mol_of_atoms": 2.67, "density_g_per_cm3": 7.19, "volume_Å3_per_atom": 14.28, "magnetic_order": "ferromagnetic", "kind_of_order_is_decided_in_this_method": true, "net_moment_μB_per_formula_unit": 2.97, "dimensions_of_bonding": 3, "is_polar": false, "nearest_neighbours_Å": {"Ti–V": 2.65, "V–Mo": 2.65, "V–V": 2.65}, "neighbours": {"Ti": "10 V (8 at 2.65 and 2 at 3.06 Å) and 4 Mo at 3.05 Å", "V1": "8 V at 2.65 Å, 4 Mo at 3.05 Å and 2 Ti at 3.06 Å", "V2": "2 Ti at 2.65 Å, 8 V (2 at 2.65, 4 at 3.05 and 2 at 3.06 Å) and 4 Mo at 2.65 Å", "Mo": "10 V (8 at 2.65 and 2 at 3.05 Å), 2 Ti at 3.05 Å and 2 Mo at 3.06 Å"}, "lowest_mixture_of_other_formulas": [{"formula": "V3Mo2", "space_group": "R-3m", "share_of_atoms": 0.625, "formation_energy_eV_per_atom": -0.121, "structure_is_by_analogy": true}, {"formula": "TiV2", "space_group": "I4/mmm", "share_of_atoms": 0.375, "formation_energy_eV_per_atom": -0.016, "structure_is_from": "Alexandria"}], "energy_above_that_mixture_meV_per_atom": 45}, "run_times": {"relaxation_and_ground_state": ["The learned potential PET-OMat, first guess at the structure, which DFT may not use (8 atoms): 11 s on 4 vCPUs (AMD EPYC).", "r²SCAN single point, 19 runs: from 10 s (8 atoms, 5×5×5 k-mesh, spin-polarised) to 79 s (16 atoms, 128 k-points, spin-polarised, light settings) on 4 vCPUs (AMD EPYC), summing to 9.6 min.", "r²SCAN relaxation (8 atoms, 7×7×7 k-mesh, spin-polarised, 5 steps): 11 s on 16 vCPUs (AMD EPYC).", "r²SCAN single point, 2 runs (16 atoms, 128 k-points, spin-polarised, light settings): 11 to 12 min each on 4 vCPUs (AMD EPYC).", "r²SCAN single point with band energies (8 atoms, 768 k-points, bands at 197 k-points, spin-polarised): 18 s on 16 vCPUs (AMD EPYC).", "Together these used 2.3 vCPU-hours."]}}